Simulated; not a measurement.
{"formula": "NiPd3S4", "space_group": "P4_2/m", "property": "infrared spectrum", "method": {"name": "r²SCAN, from the harmonic vibrations at Γ and the Born charges", "program": "dft", "known_error": "In our tests of r²SCAN on 200 measured infrared and Raman lines of 41 crystals, half of the frequencies were within 1.6% and nine in ten within 7%, soft ones worst, but no intensity was compared with a measurement."}, "notes": ["By symmetry, the optical modes are 5Ag + 6Bg + 5Eg, seen in Raman spectra alone; 5Au + 7Eu, seen in infrared spectra alone; and 5Bu, seen in neither.", "Only a few kinds of bond are examined in naming a mode's motion, so it may also stretch others.", "The lines are at their harmonic, transverse frequencies. Stability away from Γ wasn't calculated. Intensities are areas, averaged over directions and for a mole of the formula as it's written. A relative one has the largest as 100, and is null where symmetry forbids the line. Brackets give the direction of the field that is absorbed. Only the main shares of the kinetic energy are given."], "caution": "Some of these results are doubtful; see the notes after them.", "structure": {"cell": {"a": 6.399, "c": 6.544}, "sites": [["Ni", "2c", 0, 0.5, 0], ["Pd", "2e", 0, 0, 0.25], ["Pd", "4j", 0.4586, 0.2584, 0], ["S", "8k", 0.1802, 0.3202, 0.2237]], "relaxed_in": "r²SCAN", "starting_structure": "a calculated one, made by putting other elements into a structure from the Materials Project or the Crystallography Open Database and relaxing it with the learned potential PET-OMat"}, "values": {"infrared_active_lines": 12, "strongest_line_cm-1": null}, "ground_state": {"method": "r²SCAN", "program": "dft", "energy_above_hull_meV_per_atom": 0, "magnetic_order": "none"}, "notes_on_the_results": {"notes": ["In r²SCAN the gap is only 0.26 eV, under the 0.3 eV that we ask of an infrared spectrum. So the spectrum's numbers are only as calculated, and none but the number of lines counts as a value.", "The second strongest line, at 144 cm⁻¹, is 98% as strong as the strongest, so a small error could make them change places.", "The Born charges, as means over directions and each element's atoms, are −0.79 for Ni, −0.50 for Pd and 0.57 for S. A line's dipole needn't follow from the mean Born charges, since their principal values run from −1.80 to 0.23 for Ni, from −1.67 to 0.19 for Pd and from −0.07 to 1.06 for S.", "The remaining notes are on the crystal's structure and ground state.", "In r²SCAN, a gap as narrow as this crystal's is often half the real one, or less."]}, "run_times": {"this_property": ["r²SCAN DFPT Γ-point phonons, permittivity and Born charges with their ground state (16 atoms, 128 k-points, 432-point k-mesh for the density and further k-points of its own for the field's response): 4.0 min on 16 vCPUs (Intel Xeon)."]}}